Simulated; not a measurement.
{"material": "amorphous SiO₂/largely crystalline HfO₂ with an oxide layer of 75% Mo and 25% Ta", "family": "dipole layers between amorphous silica and largely crystalline hafnia", "design": {"dopant": "Ta", "codopant": "Mo", "share": 75}, "added_cations_1e14_per_cm2": {"Mo": 5.44, "Ta": 1.81}, "method": "Learned potentials made this structure. NEP89 quenched the two films, and PET-MAD relaxed them, and then, with every mass set to 25 u, melted the middle of the stack at 5000 K, held it at 3200 K for 4.5 ps, cooled it to 1400 K in 9 ps and then to 100 K, and relaxed it. r²SCAN at 500 eV (PAW, Γ point, dipole correction) then relaxed it for up to 12 steps, towards 0.12 eV/Å. Atoms tagged 0 stayed where the potentials put them, and those tagged 2 moved as one body. The undoped stacks' and crystalline oxides' values were calculated beforehand in the DFT code, with the same PAW files. A threshold shift is the vacuum step of a blank, which is the same stack with a layer of HfO₂, less this stack's.", "check_against_measurements": "This method missed its check: for six elements, differences between mean shifts were 0.32 V off, where 0.25 was allowed and predicting no change gives 0.44. That supports a large change's direction, and not its size. The other quantities are unchecked. No measured shift was compared for Mo.", "limits": "There is no silicon channel, gate metal or fixed charge, and the layer was put at the interface by hand. The potentials have no explicit long-range electrostatics. PET-MAD's energies favour large dipoles more than r²SCAN's do, so it probably exaggerates differences between layers. The slab's free faces can set its gap. The melt's height is fixed by an assumed volume for each oxide, which the added thickness mostly repeats.", "note": "This is one small glass. Its step scatters from glass to glass by 0.6 to 1.2 V, depending on the layer, so only the mean of many is a prediction. A state's shares are as the DFT code divides it among the atoms, and another division would give other shares.", "zero_of_the_shifts": "The blank only adds HfO₂ to HfO₂, which should shift nothing, yet its vacuum step lies 0.26 ± 0.05 V from that of the stack with no layer, for an unknown cause. So the zero of these shifts is unsure by about that much, and those from the blank were mostly more negative than the measured ones.", "threshold_shift_of_all_cells_V": {"mean": -0.42, "standard_error": 0.08, "cells": 127, "mean_from_the_stack_with_no_layer": -0.156}, "r2SCAN": {"vacuum_step_hafnia_less_silica_eV": -1.276, "slab_gap_eV": 2.72, "highest_filled_state_shares": {"Si": 0.0, "O": 0.95, "Hf": 0.01, "Mo": 0.02, "Ta": 0.02}, "lowest_empty_state_shares": {"Si": 0.0, "O": 0.35, "Hf": 0.03, "Mo": 0.61, "Ta": 0.0}, "threshold_shift_V": -0.745, "largest_force_left_eV_per_angstrom": 1.182, "dopants": {"Mo": {"effective_coordination_number": 3.75, "oxygen_bond_angstrom": 1.773, "share_of_its_oxygens_on_Si": 0.33, "share_of_its_oxygens_on_Hf": 0.25}, "Ta": {"effective_coordination_number": 5.0, "oxygen_bond_angstrom": 1.95, "share_of_its_oxygens_on_Si": 0.0, "share_of_its_oxygens_on_Hf": 0.7}}, "Si_O_Si_bridges": 44, "oxygens_on_one_Si": 8, "O_O_bonds": 0}, "structure_from_the_learned_potentials": {"cell_angstrom": [10.5, 10.5, 30.0], "elements": "Si O O Si O O Si O O O O O O O O O O O Si Si O Si O O O O Si Si O O Si O O Si Si O Si O Si Si O O O O Si Si O O O O O O O Si Si O O O Si Si Si O O Si O O O Si O O O Si O Hf Hf O Hf O O O Hf O O Hf O O O O O O Hf Hf Hf O O O O Hf O Hf Hf O O Hf Hf O O Hf O Hf Hf O Hf O Hf O Hf O O O O O Hf O O Hf O O O Hf O O O O O O O O O O O Hf O Hf O O O O O O O O O O Mo Mo O O O Mo O Mo Ta O O O O Mo O O O Mo O Ta O", "tags": "1101100101110010011011110110010001000101000001111001001000110110100010101112221221122122211212112222111212211222211211112211221211212112212211121111111111111111111111111111111", "positions_angstrom": [[3.802, 10.152, 11.956], [3.574, 6.763, 9.534], [6.627, 9.704, 5.174], [6.899, 10.155, 11.317], [7.129, 4.114, 14.957], [6.718, 4.893, 7.368], [4.509, 2.993, 8.081], [5.905, 2.865, 8.872], [7.6, 8.615, 7.466], [0.416, 10.466, 9.8], [7.753, 3.651, 12.379], [7.852, 0.789, 11.987], [5.556, 5.339, 5.03], [1.045, 4.351, 5.691], [3.448, 8.576, 11.679], [8.348, 3.036, 8.031], [1.243, 9.675, 5.305], [7.252, 4.676, 9.99], [3.101, 8.192, 10.122], [0.204, 8.68, 6.081], [7.366, 8.731, 11.972], [6.573, 3.558, 13.528], [5.525, 5.655, 19.425], [1.49, 8.152, 9.924], [4.457, 6.346, 7.15], [10.32, 5.668, 16.133], [7.106, 7.23, 11.392], [7.862, 9.688, 6.25], [9.864, 2.401, 5.994], [9.656, 4.131, 10.298], [4.021, 10.445, 8.19], [7.293, 3.114, 5.583], [2.915, 6.08, 5.057], [0.565, 3.529, 9.647], [3.371, 5.82, 8.213], [4.822, 3.277, 6.501], [7.117, 3.914, 8.611], [7.183, 10.04, 9.711], [1.555, 5.878, 5.947], [8.35, 4.614, 11.175], [3.652, 4.265, 8.63], [3.831, 10.454, 5.07], [1.917, 5.953, 7.528], [3.85, 1.557, 8.28], [6.113, 4.17, 6.029], [1.073, 0.757, 11.044], [6.918, 7.427, 9.778], [1.368, 3.686, 17.089], [5.339, 0.014, 11.573], [1.891, 1.73, 5.923], [5.171, 9.845, 7.209], [3.93, 9.44, 9.441], [8.015, 0.734, 6.739], [0.844, 2.901, 6.427], [4.8, 5.988, 13.085], [9.223, 9.119, 5.573], [2.683, 10.059, 7.355], [0.941, 3.118, 8.041], [0.251, 8.961, 9.273], [7.746, 8.634, 9.076], [2.395, 0.167, 5.868], [5.699, 6.797, 12.037], [8.504, 4.032, 17.582], [8.362, 2.306, 6.56], [2.671, 0.533, 11.193], [4.749, 7.971, 5.151], [0.517, 7.113, 5.689], [4.431, 6.442, 5.536], [9.275, 8.402, 9.621], [0.293, 8.938, 7.688], [0.806, 2.271, 10.612], [5.069, 9.499, 5.61], [0.416, 9.252, 15.487], [6.723, 2.132, 20.854], [9.364, 0.456, 19.595], [3.847, 9.153, 23.15], [4.964, 7.404, 23.439], [6.329, 0.401, 24.911], [3.004, 9.036, 19.46], [3.846, 5.658, 23.151], [4.962, 0.403, 23.436], [0.065, 3.937, 21.249], [2.832, 2.029, 19.009], [7.628, 9.147, 24.54], [3.847, 2.155, 23.149], [5.095, 0.166, 15.921], [9.097, 5.65, 23.151], [6.374, 2.147, 22.953], [8.772, 0.397, 24.962], [8.449, 5.845, 19.499], [9.27, 3.912, 19.56], [2.379, 9.151, 24.544], [1.552, 5.522, 20.738], [3.523, 3.905, 24.963], [9.768, 7.752, 17.777], [5.292, 3.874, 21.268], [8.772, 3.896, 24.96], [4.962, 3.906, 23.437], [8.777, 7.399, 24.968], [7.624, 2.146, 24.537], [4.09, 0.305, 19.617], [0.274, 2.283, 19.242], [4.531, 7.414, 17.437], [2.376, 2.153, 24.539], [4.156, 7.341, 19.56], [1.08, 3.904, 24.913], [9.099, 9.147, 23.15], [1.615, 9.038, 20.919], [0.26, 9.189, 19.504], [10.216, 7.399, 23.442], [10.212, 3.898, 23.437], [1.128, 9.142, 22.96], [7.627, 5.648, 24.54], [0.004, 0.552, 21.285], [6.688, 9.215, 20.856], [3.528, 7.406, 24.97], [1.498, 2.151, 20.868], [0.045, 7.277, 21.135], [8.235, 9.213, 19.356], [5.224, 0.364, 21.327], [6.375, 9.145, 22.956], [6.335, 7.399, 24.913], [4.323, 3.925, 19.482], [2.676, 3.812, 20.932], [6.33, 3.902, 24.911], [2.376, 5.654, 24.543], [5.332, 2.031, 19.399], [1.124, 2.147, 22.955], [7.833, 7.53, 21.109], [1.448, 1.66, 17.543], [6.375, 5.649, 22.955], [8.299, 6.158, 11.726], [1.125, 5.647, 22.957], [7.817, 3.931, 21.016], [2.58, 0.417, 21.04], [3.523, 0.405, 24.961], [9.096, 2.146, 23.147], [10.267, 0.415, 17.648], [1.085, 7.398, 24.918], [1.081, 0.403, 24.912], [8.221, 2.131, 19.372], [6.827, 5.746, 20.905], [5.289, 7.431, 21.29], [10.213, 0.398, 23.438], [2.647, 5.54, 15.875], [2.612, 7.223, 21.06], [8.63, 9.857, 14.31], [3.672, 0.071, 13.525], [0.569, 4.864, 12.934], [1.839, 7.352, 17.274], [3.02, 5.554, 19.147], [3.093, 1.95, 15.704], [5.344, 4.477, 13.05], [5.793, 2.146, 13.937], [1.128, 5.483, 17.13], [2.024, 4.609, 12.12], [0.412, 5.377, 18.987], [5.431, 9.226, 19.313], [3.07, 8.541, 15.257], [7.055, 3.466, 16.719], [7.144, 1.793, 16.653], [4.382, 1.185, 14.811], [9.303, 7.607, 19.585], [2.671, 3.141, 12.671], [1.639, 4.619, 10.258], [9.26, 1.989, 14.298], [2.239, 10.364, 17.405], [3.626, 7.12, 15.957], [4.846, 6.577, 14.593], [0.311, 0.324, 12.409], [3.248, 5.943, 12.565], [9.172, 0.599, 13.336], [7.792, 0.414, 21.115], [0.708, 9.098, 17.18], [5.507, 3.872, 17.505]]}, "structure_after_r2SCAN": {"cell_angstrom": [10.5, 10.5, 30.0], "elements": "Si O O Si O O Si O O O O O O O O O O O Si Si O Si O O O O Si Si O O Si O O Si Si O Si O Si Si O O O O Si Si O O O O O O O Si Si O O O Si Si Si O O Si O O O Si O O O Si O Hf Hf O Hf O O O Hf O O Hf O O O O O O Hf Hf Hf O O O O Hf O Hf Hf O O Hf Hf O O Hf O Hf Hf O Hf O Hf O Hf O O O O O Hf O O Hf O O O Hf O O O O O O O O O O O Hf O Hf O O O O O O O O O O Mo Mo O O O Mo O Mo Ta O O O O Mo O O O Mo O Ta O", "tags": "1101100101110010011011110110010001000101000001111001001000110110100010101112221221122122211212112222111212211222211211112211221211212112212211121111111111111111111111111111111", "positions_angstrom": [[3.919, 10.214, 11.918], [3.58, 6.763, 9.538], [6.627, 9.704, 5.174], [7.036, 10.082, 11.372], [7.635, 4.144, 14.68], [6.718, 4.893, 7.368], [4.509, 2.993, 8.081], [5.896, 2.886, 8.887], [7.6, 8.615, 7.466], [0.515, 10.516, 9.718], [8.06, 3.518, 12.192], [8.111, 0.533, 12.12], [5.556, 5.339, 5.03], [1.045, 4.351, 5.691], [3.551, 8.621, 11.694], [8.348, 3.036, 8.031], [1.243, 9.675, 5.305], [7.323, 4.676, 9.97], [3.158, 8.202, 10.15], [0.204, 8.68, 6.081], [7.31, 8.589, 11.971], [6.94, 3.485, 13.367], [6.555, 6.147, 19.061], [1.545, 8.194, 9.956], [4.457, 6.346, 7.15], [10.918, 5.99, 15.641], [7.152, 7.124, 11.304], [7.862, 9.688, 6.25], [9.864, 2.401, 5.994], [9.782, 4.215, 10.15], [4.021, 10.445, 8.19], [7.293, 3.114, 5.583], [2.915, 6.08, 5.057], [0.674, 3.514, 9.645], [3.371, 5.82, 8.213], [4.822, 3.277, 6.501], [7.117, 3.914, 8.611], [7.291, 10.011, 9.755], [1.555, 5.878, 5.947], [8.507, 4.615, 11.066], [3.652, 4.265, 8.63], [3.831, 10.454, 5.07], [1.917, 5.953, 7.528], [3.85, 1.557, 8.28], [6.113, 4.17, 6.029], [1.145, 0.735, 11.026], [7.024, 7.373, 9.699], [1.592, 3.761, 16.574], [5.476, 0.029, 11.553], [1.891, 1.73, 5.923], [5.171, 9.845, 7.209], [3.977, 9.432, 9.427], [8.015, 0.734, 6.739], [0.844, 2.901, 6.427], [5.017, 5.808, 13.015], [9.223, 9.119, 5.573], [2.683, 10.059, 7.355], [0.941, 3.118, 8.041], [0.314, 8.99, 9.274], [7.826, 8.626, 9.07], [2.395, 0.167, 5.868], [5.735, 6.571, 11.806], [9.123, 4.375, 17.323], [8.362, 2.306, 6.56], [2.764, 0.548, 11.129], [4.749, 7.971, 5.151], [0.517, 7.113, 5.689], [4.431, 6.442, 5.536], [9.351, 8.412, 9.638], [0.293, 8.938, 7.688], [0.848, 2.277, 10.662], [5.069, 9.499, 5.61], [0.615, 9.651, 14.898], [7.698, 2.516, 20.522], [10.298, 0.807, 19.311], [4.949, 9.542, 22.81], [6.067, 7.794, 23.099], [7.432, 0.791, 24.571], [3.918, 9.515, 19.013], [4.948, 6.047, 22.81], [6.064, 0.793, 23.096], [1.104, 4.31, 20.877], [3.599, 2.034, 18.572], [8.73, 9.536, 24.199], [4.949, 2.545, 22.808], [5.521, 0.224, 15.796], [10.2, 6.04, 22.81], [7.476, 2.537, 22.612], [9.874, 0.787, 24.621], [9.477, 6.194, 19.21], [10.223, 4.232, 19.208], [3.482, 9.541, 24.203], [2.546, 5.927, 20.356], [4.625, 4.295, 24.622], [10.476, 8.088, 17.395], [6.362, 4.371, 20.938], [9.874, 4.285, 24.62], [6.064, 4.296, 23.096], [9.879, 7.789, 24.627], [8.727, 2.536, 24.197], [5.084, 0.708, 19.336], [1.152, 2.553, 18.927], [5.211, 7.842, 17.066], [3.479, 2.543, 24.198], [5.135, 7.822, 19.222], [2.183, 4.293, 24.572], [10.201, 9.536, 22.81], [2.583, 9.47, 20.525], [1.184, 9.507, 19.106], [11.318, 7.788, 23.102], [11.314, 4.288, 23.097], [2.23, 9.532, 22.619], [8.73, 6.037, 24.199], [1.084, 0.835, 20.931], [7.692, 9.595, 20.529], [4.631, 7.795, 24.629], [2.494, 2.483, 20.486], [1.079, 7.613, 20.76], [9.154, 9.594, 19.029], [6.311, 0.764, 20.994], [7.478, 9.535, 22.615], [7.437, 7.789, 24.573], [5.35, 4.472, 19.166], [3.672, 4.135, 20.438], [7.433, 4.291, 24.571], [3.479, 6.044, 24.202], [6.183, 2.503, 19.15], [2.226, 2.537, 22.614], [8.882, 7.92, 20.79], [2.218, 1.859, 17.139], [7.477, 6.038, 22.614], [8.399, 6.123, 11.684], [2.227, 6.037, 22.617], [8.842, 4.286, 20.689], [3.655, 0.796, 20.809], [4.625, 0.794, 24.621], [10.199, 2.536, 22.807], [10.964, 0.669, 17.284], [2.188, 7.788, 24.578], [2.184, 0.793, 24.572], [9.137, 2.466, 19.043], [7.856, 6.124, 20.566], [6.335, 7.841, 20.956], [11.315, 0.787, 23.097], [3.298, 5.566, 15.71], [3.618, 7.684, 20.698], [8.515, 9.464, 14.332], [3.847, 0.32, 13.446], [0.771, 4.614, 12.989], [2.419, 7.643, 16.64], [4.01, 6.035, 18.862], [3.789, 2.352, 15.605], [5.62, 4.312, 12.97], [6.275, 2.044, 13.816], [1.701, 5.574, 16.613], [2.208, 4.45, 12.121], [1.386, 5.653, 18.561], [6.386, 9.614, 19.003], [3.854, 8.652, 14.685], [7.682, 3.749, 16.496], [7.628, 2.08, 16.649], [4.817, 1.258, 14.692], [10.256, 7.998, 19.263], [2.921, 2.992, 12.595], [1.774, 4.565, 10.274], [9.349, 1.576, 14.461], [2.77, 10.542, 16.508], [4.144, 7.371, 15.74], [5.269, 6.454, 14.465], [0.446, 0.168, 12.352], [3.423, 5.767, 12.638], [9.396, 0.173, 13.522], [8.828, 0.796, 20.821], [1.194, 9.422, 16.542], [6.141, 4.318, 17.202]]}, "run_times": ["melt and quench of 2 cells with the learned potential PET-MAD, 64 runs (175 atoms): 2,414 to 6,155 s each on 4 vCPUs (AMD EPYC, Intel Xeon).", "r²SCAN relaxation, 128 runs (175 atoms): 132 to 1,248 s each on 16 vCPUs (AMD EPYC, Intel Xeon).", "HSE06 single point, 4 runs (175 atoms): 655 to 1,782 s each on 16 vCPUs (AMD EPYC, Intel Xeon)."]}